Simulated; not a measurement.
{"series": "A molecule breaks one of a surface atom's bonds (the proton's relay: none; the surface: Ge(111), with one H on each top Ge atom; the site: 1; the bond: to *Ge (a back bond); the atom's end groups: H₂F; the atom's bonds to the solid: 1; the added atom: Si)", "what_changes": "the etchant", "about": "These values are gathered from the members' own records, and the series may have further members that aren't given here. A pair of members is compared in the methods that have both. The methods disagree on it if two put it in opposite orders, each by more than any stated margin, and it's otherwise too close to tell if one is within that margin. Signs are counted likewise. A percentage is null where the mean size is within the margin. Agreement between methods doesn't show that they're right.", "quantities": [{"quantity": "the barrier from the lowest earlier minimum on the surface to the saddle, in eV", "methods_and_checks": ["Plane-wave PAW DFT on slabs in VASP 6.6.1, with no zero-point terms. A learned potential proposed the structures, r²SCAN+rVV10 converged them, and any other method is a single point on those. Where 17 saddles from the same search were set against experiments, mostly for small molecules on silicon and metals, r²SCAN+rVV10's energy from the gas was off by 0.38 eV on average (70% of their mean size), and too low in 16. Against seven measured activation energies of eliminations from silanes, halodisilanes and germanes in the gas, r²SCAN+rVV10 with zero-point terms was off by 0.18 eV on average (8%), and missed our mark on the changes between like reactions (0.28 eV off, or about 100% of their mean size). On those molecules ωB97M-V (7%) and CCSD(T) (5%) met our marks. The highest step of one atom's removal didn't predict the measured activation energies of eight whole etches of Si and SiO₂, and missed our mark. Three of those, all by halogens or their atoms, had a stage for which no path to a stable product was found, and the other five were off by 0.8 eV on average (about 80%). These checks, and any counts of repeated searches, are from calculations in our DFT code, another code. The quickest 26 of 28 steps that were searched afresh in both codes had the same sort of outcome, though in one a search found only a part of the path. Their r²SCAN+rVV10 barriers and other energies differed by a mean 0.018 eV (under 2%), and by at most 0.05 eV but for two reaction energies (0.13 and 0.28 eV), whose searches probably found different products. The other 2 weren't compared. RPBE has no dispersion term, so can put a state that dispersion binds, as it does a large adsorbed molecule, far too high. The methods' agreement is therefore also counted without it. A value “on a cluster” is a hybrid's on the slab, corrected to the named method on a cluster that is cut from it, and so isn't independent of that hybrid's."], "members": [{"member": "HCl", "r²SCAN+rVV10": 1.11, "CCSD(T) on a cluster": 1.51, "HSE06-D3(BJ)": 1.25, "rev-vdW-DF2": 1.06, "RPBE": 1.35, "ωB97M-V on a cluster": 1.41}, {"member": "HF", "r²SCAN+rVV10": 1.32, "CCSD(T) on a cluster": 1.71, "HSE06-D3(BJ)": 1.51, "rev-vdW-DF2": 1.26, "RPBE": 1.41, "ωB97M-V on a cluster": 1.53}, {"member": "H₂O", "r²SCAN+rVV10": 1.05, "CCSD(T) on a cluster": 1.17, "HSE06-D3(BJ)": 1.09, "rev-vdW-DF2": 0.97, "RPBE": 0.97, "ωB97M-V on a cluster": 1.16}], "agreement": {"margin": 0.03, "all methods but CCSD(T) on a cluster and RPBE and ωB97M-V on a cluster": {"on_each_member's_sign": {"agree": 3, "disagree": 0}, "on_each_pair's_order": {"agree": 3, "disagree": 0}}, "all methods": {"on_each_member's_sign": {"agree": 3, "disagree": 0}, "on_each_pair's_order": {"agree": 3, "disagree": 0}}, "HSE06-D3(BJ) against r²SCAN+rVV10": {"on_each_member's_sign": {"agree": 3, "disagree": 0}, "on_each_pair's_order": {"agree": 3, "disagree": 0}, "mean_difference": 0.123, "mean_absolute_difference_as_percent_of_the_mean_size": 10.6, "mean_absolute_difference_in_changes_between_members_as_percent_of_their_mean_size": 55.6}, "rev-vdW-DF2 against r²SCAN+rVV10": {"on_each_member's_sign": {"agree": 3, "disagree": 0}, "on_each_pair's_order": {"agree": 3, "disagree": 0}, "mean_difference": -0.0633, "mean_absolute_difference_as_percent_of_the_mean_size": 5.5, "mean_absolute_difference_in_changes_between_members_as_percent_of_their_mean_size": 11.1}, "CCSD(T) on a cluster against r²SCAN+rVV10": {"on_each_member's_sign": {"agree": 3, "disagree": 0}, "on_each_pair's_order": {"agree": 3, "disagree": 0}, "mean_difference": 0.303, "mean_absolute_difference_as_percent_of_the_mean_size": 26.1, "mean_absolute_difference_in_changes_between_members_as_percent_of_their_mean_size": 103.7}, "RPBE against r²SCAN+rVV10": {"on_each_member's_sign": {"agree": 3, "disagree": 0}, "on_each_pair's_order": {"agree": 3, "disagree": 0}, "mean_difference": 0.0833, "mean_absolute_difference_as_percent_of_the_mean_size": 11.8, "mean_absolute_difference_in_changes_between_members_as_percent_of_their_mean_size": 118.5}, "ωB97M-V on a cluster against r²SCAN+rVV10": {"on_each_member's_sign": {"agree": 3, "disagree": 0}, "on_each_pair's_order": {"agree": 3, "disagree": 0}, "mean_difference": 0.207, "mean_absolute_difference_as_percent_of_the_mean_size": 17.8, "mean_absolute_difference_in_changes_between_members_as_percent_of_their_mean_size": 70.4}}}, {"quantity": "the largest rise on the whole way from the reactants to the products, any desorption included, in eV", "methods_and_checks": ["Plane-wave PAW DFT on slabs in VASP 6.6.1, with no zero-point terms. A learned potential proposed the structures, r²SCAN+rVV10 converged them, and any other method is a single point on those. Where 17 saddles from the same search were set against experiments, mostly for small molecules on silicon and metals, r²SCAN+rVV10's energy from the gas was off by 0.38 eV on average (70% of their mean size), and too low in 16. Against seven measured activation energies of eliminations from silanes, halodisilanes and germanes in the gas, r²SCAN+rVV10 with zero-point terms was off by 0.18 eV on average (8%), and missed our mark on the changes between like reactions (0.28 eV off, or about 100% of their mean size). On those molecules ωB97M-V (7%) and CCSD(T) (5%) met our marks. The highest step of one atom's removal didn't predict the measured activation energies of eight whole etches of Si and SiO₂, and missed our mark. Three of those, all by halogens or their atoms, had a stage for which no path to a stable product was found, and the other five were off by 0.8 eV on average (about 80%). These checks, and any counts of repeated searches, are from calculations in our DFT code, another code. The quickest 26 of 28 steps that were searched afresh in both codes had the same sort of outcome, though in one a search found only a part of the path. Their r²SCAN+rVV10 barriers and other energies differed by a mean 0.018 eV (under 2%), and by at most 0.05 eV but for two reaction energies (0.13 and 0.28 eV), whose searches probably found different products. The other 2 weren't compared. RPBE has no dispersion term, so can put a state that dispersion binds, as it does a large adsorbed molecule, far too high. The methods' agreement is therefore also counted without it. A value “on a cluster” is a hybrid's on the slab, corrected to the named method on a cluster that is cut from it, and so isn't independent of that hybrid's."], "members": [{"member": "HCl", "r²SCAN+rVV10": 1.11, "CCSD(T) on a cluster": 1.51, "HSE06-D3(BJ)": 1.25, "rev-vdW-DF2": 1.06, "RPBE": 1.39, "ωB97M-V on a cluster": 1.41}, {"member": "HF", "r²SCAN+rVV10": 1.32, "CCSD(T) on a cluster": 1.71, "HSE06-D3(BJ)": 1.51, "rev-vdW-DF2": 1.26, "RPBE": 1.41, "ωB97M-V on a cluster": 1.53}, {"member": "H₂O", "r²SCAN+rVV10": 1.05, "CCSD(T) on a cluster": 1.17, "HSE06-D3(BJ)": 1.09, "rev-vdW-DF2": 0.97, "RPBE": 1.08, "ωB97M-V on a cluster": 1.16}], "agreement": {"margin": 0.03, "all methods but CCSD(T) on a cluster and RPBE and ωB97M-V on a cluster": {"on_each_member's_sign": {"agree": 3, "disagree": 0}, "on_each_pair's_order": {"agree": 3, "disagree": 0}}, "all methods": {"on_each_member's_sign": {"agree": 3, "disagree": 0}, "on_each_pair's_order": {"agree": 2, "disagree": 0, "too_close_to_tell": 1}}, "HSE06-D3(BJ) against r²SCAN+rVV10": {"on_each_member's_sign": {"agree": 3, "disagree": 0}, "on_each_pair's_order": {"agree": 3, "disagree": 0}, "mean_difference": 0.123, "mean_absolute_difference_as_percent_of_the_mean_size": 10.6, "mean_absolute_difference_in_changes_between_members_as_percent_of_their_mean_size": 55.6}, "rev-vdW-DF2 against r²SCAN+rVV10": {"on_each_member's_sign": {"agree": 3, "disagree": 0}, "on_each_pair's_order": {"agree": 3, "disagree": 0}, "mean_difference": -0.0633, "mean_absolute_difference_as_percent_of_the_mean_size": 5.5, "mean_absolute_difference_in_changes_between_members_as_percent_of_their_mean_size": 11.1}, "CCSD(T) on a cluster against r²SCAN+rVV10": {"on_each_member's_sign": {"agree": 3, "disagree": 0}, "on_each_pair's_order": {"agree": 3, "disagree": 0}, "mean_difference": 0.303, "mean_absolute_difference_as_percent_of_the_mean_size": 26.1, "mean_absolute_difference_in_changes_between_members_as_percent_of_their_mean_size": 103.7}, "RPBE against r²SCAN+rVV10": {"on_each_member's_sign": {"agree": 3, "disagree": 0}, "on_each_pair's_order": {"agree": 2, "disagree": 0, "too_close_to_tell": 1}, "mean_difference": 0.133, "mean_absolute_difference_as_percent_of_the_mean_size": 11.5, "mean_absolute_difference_in_changes_between_members_as_percent_of_their_mean_size": 92.6}, "ωB97M-V on a cluster against r²SCAN+rVV10": {"on_each_member's_sign": {"agree": 3, "disagree": 0}, "on_each_pair's_order": {"agree": 3, "disagree": 0}, "mean_difference": 0.207, "mean_absolute_difference_as_percent_of_the_mean_size": 17.8, "mean_absolute_difference_in_changes_between_members_as_percent_of_their_mean_size": 70.4}}}, {"quantity": "the saddle's energy from the gas, in eV", "methods_and_checks": ["Plane-wave PAW DFT on slabs in VASP 6.6.1, with no zero-point terms. A learned potential proposed the structures, r²SCAN+rVV10 converged them, and any other method is a single point on those. Where 17 saddles from the same search were set against experiments, mostly for small molecules on silicon and metals, r²SCAN+rVV10's energy from the gas was off by 0.38 eV on average (70% of their mean size), and too low in 16. Against seven measured activation energies of eliminations from silanes, halodisilanes and germanes in the gas, r²SCAN+rVV10 with zero-point terms was off by 0.18 eV on average (8%), and missed our mark on the changes between like reactions (0.28 eV off, or about 100% of their mean size). On those molecules ωB97M-V (7%) and CCSD(T) (5%) met our marks. The highest step of one atom's removal didn't predict the measured activation energies of eight whole etches of Si and SiO₂, and missed our mark. Three of those, all by halogens or their atoms, had a stage for which no path to a stable product was found, and the other five were off by 0.8 eV on average (about 80%). These checks, and any counts of repeated searches, are from calculations in our DFT code, another code. The quickest 26 of 28 steps that were searched afresh in both codes had the same sort of outcome, though in one a search found only a part of the path. Their r²SCAN+rVV10 barriers and other energies differed by a mean 0.018 eV (under 2%), and by at most 0.05 eV but for two reaction energies (0.13 and 0.28 eV), whose searches probably found different products. The other 2 weren't compared. RPBE has no dispersion term, so can put a state that dispersion binds, as it does a large adsorbed molecule, far too high. The methods' agreement is therefore also counted without it. A value “on a cluster” is a hybrid's on the slab, corrected to the named method on a cluster that is cut from it, and so isn't independent of that hybrid's."], "members": [{"member": "HCl", "r²SCAN+rVV10": 0.89, "CCSD(T) on a cluster": 1.29, "HSE06-D3(BJ)": 1.0, "rev-vdW-DF2": 0.85, "RPBE": 1.39, "ωB97M-V on a cluster": 1.18}, {"member": "HF", "r²SCAN+rVV10": 1.0, "CCSD(T) on a cluster": 1.44, "HSE06-D3(BJ)": 1.23, "rev-vdW-DF2": 0.99, "RPBE": 1.36, "ωB97M-V on a cluster": 1.26}, {"member": "H₂O", "r²SCAN+rVV10": 0.74, "CCSD(T) on a cluster": 0.94, "HSE06-D3(BJ)": 0.83, "rev-vdW-DF2": 0.68, "RPBE": 1.08, "ωB97M-V on a cluster": 0.86}], "agreement": {"margin": 0.03, "all methods but CCSD(T) on a cluster and RPBE and ωB97M-V on a cluster": {"on_each_member's_sign": {"agree": 3, "disagree": 0}, "on_each_pair's_order": {"agree": 3, "disagree": 0}}, "all methods": {"on_each_member's_sign": {"agree": 3, "disagree": 0}, "on_each_pair's_order": {"agree": 2, "disagree": 0, "too_close_to_tell": 1}}, "HSE06-D3(BJ) against r²SCAN+rVV10": {"on_each_member's_sign": {"agree": 3, "disagree": 0}, "on_each_pair's_order": {"agree": 3, "disagree": 0}, "mean_difference": 0.143, "mean_absolute_difference_as_percent_of_the_mean_size": 16.3, "mean_absolute_difference_in_changes_between_members_as_percent_of_their_mean_size": 53.8}, "rev-vdW-DF2 against r²SCAN+rVV10": {"on_each_member's_sign": {"agree": 3, "disagree": 0}, "on_each_pair's_order": {"agree": 3, "disagree": 0}, "mean_difference": -0.0367, "mean_absolute_difference_as_percent_of_the_mean_size": 4.2, "mean_absolute_difference_in_changes_between_members_as_percent_of_their_mean_size": 19.2}, "CCSD(T) on a cluster against r²SCAN+rVV10": {"on_each_member's_sign": {"agree": 3, "disagree": 0}, "on_each_pair's_order": {"agree": 3, "disagree": 0}, "mean_difference": 0.347, "mean_absolute_difference_as_percent_of_the_mean_size": 39.5, "mean_absolute_difference_in_changes_between_members_as_percent_of_their_mean_size": 92.3}, "RPBE against r²SCAN+rVV10": {"on_each_member's_sign": {"agree": 3, "disagree": 0}, "on_each_pair's_order": {"agree": 2, "disagree": 0, "too_close_to_tell": 1}, "mean_difference": 0.4, "mean_absolute_difference_as_percent_of_the_mean_size": 45.6, "mean_absolute_difference_in_changes_between_members_as_percent_of_their_mean_size": 61.5}, "ωB97M-V on a cluster against r²SCAN+rVV10": {"on_each_member's_sign": {"agree": 3, "disagree": 0}, "on_each_pair's_order": {"agree": 3, "disagree": 0}, "mean_difference": 0.223, "mean_absolute_difference_as_percent_of_the_mean_size": 25.5, "mean_absolute_difference_in_changes_between_members_as_percent_of_their_mean_size": 65.4}}}, {"quantity": "the adsorption energy, in eV", "methods_and_checks": ["Plane-wave PAW DFT on slabs in VASP 6.6.1, with no zero-point terms. A learned potential proposed the structures, r²SCAN+rVV10 converged them, and any other method is a single point on those. Where 17 saddles from the same search were set against experiments, mostly for small molecules on silicon and metals, r²SCAN+rVV10's energy from the gas was off by 0.38 eV on average (70% of their mean size), and too low in 16. Against seven measured activation energies of eliminations from silanes, halodisilanes and germanes in the gas, r²SCAN+rVV10 with zero-point terms was off by 0.18 eV on average (8%), and missed our mark on the changes between like reactions (0.28 eV off, or about 100% of their mean size). On those molecules ωB97M-V (7%) and CCSD(T) (5%) met our marks. The highest step of one atom's removal didn't predict the measured activation energies of eight whole etches of Si and SiO₂, and missed our mark. Three of those, all by halogens or their atoms, had a stage for which no path to a stable product was found, and the other five were off by 0.8 eV on average (about 80%). These checks, and any counts of repeated searches, are from calculations in our DFT code, another code. The quickest 26 of 28 steps that were searched afresh in both codes had the same sort of outcome, though in one a search found only a part of the path. Their r²SCAN+rVV10 barriers and other energies differed by a mean 0.018 eV (under 2%), and by at most 0.05 eV but for two reaction energies (0.13 and 0.28 eV), whose searches probably found different products. The other 2 weren't compared. RPBE has no dispersion term, so can put a state that dispersion binds, as it does a large adsorbed molecule, far too high. The methods' agreement is therefore also counted without it. A value “on a cluster” is a hybrid's on the slab, corrected to the named method on a cluster that is cut from it, and so isn't independent of that hybrid's."], "members": [{"member": "HCl", "r²SCAN+rVV10": -0.22, "CCSD(T) on a cluster": -0.23, "HSE06-D3(BJ)": -0.25, "rev-vdW-DF2": -0.21, "RPBE": 0.04, "ωB97M-V on a cluster": -0.23}, {"member": "HF", "r²SCAN+rVV10": -0.32, "CCSD(T) on a cluster": -0.26, "HSE06-D3(BJ)": -0.28, "rev-vdW-DF2": -0.27, "RPBE": -0.05, "ωB97M-V on a cluster": -0.27}, {"member": "H₂O", "r²SCAN+rVV10": -0.32, "CCSD(T) on a cluster": -0.23, "HSE06-D3(BJ)": -0.26, "rev-vdW-DF2": -0.28, "RPBE": 0.11, "ωB97M-V on a cluster": -0.3}], "agreement": {"margin": 0.03, "all methods but CCSD(T) on a cluster and RPBE and ωB97M-V on a cluster": {"on_each_member's_sign": {"agree": 3, "disagree": 0}, "on_each_pair's_order": {"agree": 0, "disagree": 0, "too_close_to_tell": 3}}, "all methods": {"on_each_member's_sign": {"agree": 1, "disagree": 2}, "on_each_pair's_order": {"agree": 0, "disagree": 1, "too_close_to_tell": 2}}, "HSE06-D3(BJ) against r²SCAN+rVV10": {"on_each_member's_sign": {"agree": 3, "disagree": 0}, "on_each_pair's_order": {"agree": 0, "disagree": 0, "too_close_to_tell": 3}, "mean_difference": 0.0233, "mean_absolute_difference_as_percent_of_the_mean_size": 15.1, "mean_absolute_difference_in_changes_between_members_as_percent_of_their_mean_size": 90.0}, "rev-vdW-DF2 against r²SCAN+rVV10": {"on_each_member's_sign": {"agree": 3, "disagree": 0}, "on_each_pair's_order": {"agree": 2, "disagree": 0, "too_close_to_tell": 1}, "mean_difference": 0.0333, "mean_absolute_difference_as_percent_of_the_mean_size": 11.6, "mean_absolute_difference_in_changes_between_members_as_percent_of_their_mean_size": 40.0}, "CCSD(T) on a cluster against r²SCAN+rVV10": {"on_each_member's_sign": {"agree": 3, "disagree": 0}, "on_each_pair's_order": {"agree": 0, "disagree": 0, "too_close_to_tell": 3}, "mean_difference": 0.0467, "mean_absolute_difference_as_percent_of_the_mean_size": 18.6, "mean_absolute_difference_in_changes_between_members_as_percent_of_their_mean_size": 100.0}, "RPBE against r²SCAN+rVV10": {"on_each_member's_sign": {"agree": 1, "disagree": 2}, "on_each_pair's_order": {"agree": 1, "disagree": 1, "too_close_to_tell": 1}, "mean_difference": 0.32, "mean_absolute_difference_as_percent_of_the_mean_size": 111.6, "mean_absolute_difference_in_changes_between_members_as_percent_of_their_mean_size": 170.0}, "ωB97M-V on a cluster against r²SCAN+rVV10": {"on_each_member's_sign": {"agree": 3, "disagree": 0}, "on_each_pair's_order": {"agree": 2, "disagree": 0, "too_close_to_tell": 1}, "mean_difference": 0.02, "mean_absolute_difference_as_percent_of_the_mean_size": 9.3, "mean_absolute_difference_in_changes_between_members_as_percent_of_their_mean_size": 60.0}}}, {"quantity": "the reaction energy, in eV", "methods_and_checks": ["Plane-wave PAW DFT on slabs in VASP 6.6.1, with no zero-point terms. A learned potential proposed the structures, r²SCAN+rVV10 converged them, and any other method is a single point on those. Where 17 saddles from the same search were set against experiments, mostly for small molecules on silicon and metals, r²SCAN+rVV10's energy from the gas was off by 0.38 eV on average (70% of their mean size), and too low in 16. Against seven measured activation energies of eliminations from silanes, halodisilanes and germanes in the gas, r²SCAN+rVV10 with zero-point terms was off by 0.18 eV on average (8%), and missed our mark on the changes between like reactions (0.28 eV off, or about 100% of their mean size). On those molecules ωB97M-V (7%) and CCSD(T) (5%) met our marks. The highest step of one atom's removal didn't predict the measured activation energies of eight whole etches of Si and SiO₂, and missed our mark. Three of those, all by halogens or their atoms, had a stage for which no path to a stable product was found, and the other five were off by 0.8 eV on average (about 80%). These checks, and any counts of repeated searches, are from calculations in our DFT code, another code. The quickest 26 of 28 steps that were searched afresh in both codes had the same sort of outcome, though in one a search found only a part of the path. Their r²SCAN+rVV10 barriers and other energies differed by a mean 0.018 eV (under 2%), and by at most 0.05 eV but for two reaction energies (0.13 and 0.28 eV), whose searches probably found different products. The other 2 weren't compared. RPBE has no dispersion term, so can put a state that dispersion binds, as it does a large adsorbed molecule, far too high. The methods' agreement is therefore also counted without it. A value “on a cluster” is a hybrid's on the slab, corrected to the named method on a cluster that is cut from it, and so isn't independent of that hybrid's."], "members": [{"member": "HCl", "r²SCAN+rVV10": -0.69, "CCSD(T) on a cluster": -0.62, "HSE06-D3(BJ)": -0.51, "rev-vdW-DF2": -0.58, "RPBE": -0.78, "ωB97M-V on a cluster": -0.65}, {"member": "HF", "r²SCAN+rVV10": -1.17, "CCSD(T) on a cluster": -1.15, "HSE06-D3(BJ)": -0.92, "rev-vdW-DF2": -1.03, "RPBE": -1.22, "ωB97M-V on a cluster": -1.14}, {"member": "H₂O", "r²SCAN+rVV10": -0.75, "CCSD(T) on a cluster": -0.71, "HSE06-D3(BJ)": -0.53, "rev-vdW-DF2": -0.62, "RPBE": -0.78, "ωB97M-V on a cluster": -0.72}], "agreement": {"margin": 0.03, "all methods but CCSD(T) on a cluster and RPBE and ωB97M-V on a cluster": {"on_each_member's_sign": {"agree": 3, "disagree": 0}, "on_each_pair's_order": {"agree": 2, "disagree": 0, "too_close_to_tell": 1}}, "all methods": {"on_each_member's_sign": {"agree": 3, "disagree": 0}, "on_each_pair's_order": {"agree": 2, "disagree": 0, "too_close_to_tell": 1}}, "HSE06-D3(BJ) against r²SCAN+rVV10": {"on_each_member's_sign": {"agree": 3, "disagree": 0}, "on_each_pair's_order": {"agree": 2, "disagree": 0, "too_close_to_tell": 1}, "mean_difference": 0.217, "mean_absolute_difference_as_percent_of_the_mean_size": 24.9, "mean_absolute_difference_in_changes_between_members_as_percent_of_their_mean_size": 14.6}, "rev-vdW-DF2 against r²SCAN+rVV10": {"on_each_member's_sign": {"agree": 3, "disagree": 0}, "on_each_pair's_order": {"agree": 3, "disagree": 0}, "mean_difference": 0.127, "mean_absolute_difference_as_percent_of_the_mean_size": 14.6, "mean_absolute_difference_in_changes_between_members_as_percent_of_their_mean_size": 6.2}, "CCSD(T) on a cluster against r²SCAN+rVV10": {"on_each_member's_sign": {"agree": 3, "disagree": 0}, "on_each_pair's_order": {"agree": 3, "disagree": 0}, "mean_difference": 0.0433, "mean_absolute_difference_as_percent_of_the_mean_size": 5.0, "mean_absolute_difference_in_changes_between_members_as_percent_of_their_mean_size": 10.4}, "RPBE against r²SCAN+rVV10": {"on_each_member's_sign": {"agree": 3, "disagree": 0}, "on_each_pair's_order": {"agree": 2, "disagree": 0, "too_close_to_tell": 1}, "mean_difference": -0.0567, "mean_absolute_difference_as_percent_of_the_mean_size": 6.5, "mean_absolute_difference_in_changes_between_members_as_percent_of_their_mean_size": 12.5}, "ωB97M-V on a cluster against r²SCAN+rVV10": {"on_each_member's_sign": {"agree": 3, "disagree": 0}, "on_each_pair's_order": {"agree": 3, "disagree": 0}, "mean_difference": 0.0333, "mean_absolute_difference_as_percent_of_the_mean_size": 3.8, "mean_absolute_difference_in_changes_between_members_as_percent_of_their_mean_size": 2.1}}}]}